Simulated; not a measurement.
{"property": "formation energy and charge levels of a defect in a 2D semiconductor or insulator", "host": "monolayer WS₂ (2H)", "formula": "WS2", "defect": "an adatom of Cu", "symbol": "Cu_ad", "series": ["Adatoms on monolayer WS₂, with what is put in changing", "Monolayers with Cu as an adatom, with the host changing", "Cu_ad in monolayer WS₂, with the biaxial strain changing"], "method": "Plane-wave PAW DFT in our DFT code, on a free-standing monolayer that repeats only in its plane, with no symmetry and no vibrations. r²SCAN+rVV10 made 76 rough relaxations in a cell of 48 sites at one k-point, from different sites, remade bonds, random moves and net spins, and from the lowest neutral shapes among 120 relaxations in the learned potential PET-MAD and in another. r²SCAN+rVV10 relaxed the lowest few at each charge in the main cell of 108 sites at Γ, and HSE06, which has no dispersion here, relaxed the lowest few of those, and each charge's shape at the next. r²SCAN+rVV10 also tried HSE06's lowest. rev-vdW-DF2 relaxed only r²SCAN+rVV10's lowest, or failing that HSE06's. Each of these three functionals has its own lattice, which is held. Forces were brought under 0.025 eV/Å. The charges from −2 to +2 were tried. The screened hybrid is a single point on HSE06's structure. It is r²SCAN with a share of exact exchange that follows the sheet's calculated screening, from 7% at short range to 100% at long range. Spin–orbit coupling is only in the values that name it, which are single points with any moment along the normal. Each listed charge's lowest state in the main cell was tested by our DFT code's search for lower electronic states. A charged cell is corrected to a lone defect by our own form of the dielectric-slab correction (after Komsa and others, Phys. Rev. X 4, 031044), with r²SCAN+rVV10's static polarisabilities and the far atoms' potentials.", "lab_check_and_known_error": "This kind missed its lab check for levels, sites and ionisation energies, and passed it for the type of doping. The levels were measured by tunnelling in Mo and W dichalcogenides on substrates, while these sheets are free, and are themselves uncertain by 0.1 to 0.35 eV. With spin–orbit shifts added, HSE06's one-electron levels missed 21 measured depths by 0.30 eV on average (14% of the gap, against a mark of 10%), mostly by being shallower, and ordered 87% of clearly different pairs rightly. Its charge transition levels missed 12 by 0.29 eV (15%), the screened hybrid's by 0.27 (14%), and both ordered only 55% rightly. HSE06 had the measured type of doping in 24 of 26 cases, and the site, shape or spin in 10 of 14, some of them measured on thicker crystals, and two hosts' ionisation energies missed by 3% on average. Before doubtful measurements were set aside those were 25 of 29, 10 of 15 and, for three hosts, 6%. No formation energy was checked against a measurement. In r²SCAN+rVV10, and mostly in Mo and W dichalcogenides, a cell about twice as large moved formation energies and levels by 0.02 eV on average (under 1% of the mean energy or gap), though a shallow carrier's can move by 0.2. In that functional VASP repeated 49 formation energies to 0.02 eV on average (0.7% of their mean size), and 99 levels to under 0.01 eV (0.3% of the gap). In 59 cases from across this kind, a search with three times the starts found an HSE06 state that was over 0.1 eV lower (4% of a typical gap) at 10 of 195 charges, by up to 0.85 eV, though at none in a Mo or W dichalcogenide.", "definitions": "A defect counts as named while its guests stay near their sites and no other atom leaves its own by most of a bond. Other defects of the same atoms, such as swaps, weren't searched in full. Charge transition levels are thermodynamic, between the lowest shapes and spins found at each charge, and include the weakly screened energy of charging a sheet in vacuum. Of the band gaps, only the screened hybrid's and G₀W₀'s have that energy too, so a level just beyond another method's edge (a negative depth) can be inside a free sheet's gap. The screened hybrid's depths can be a few tenths of an eV too large, as its gap is mostly wider than G₀W₀'s and lacks spin–orbit coupling. A substrate or a dielectric would narrow the gap, and make donors and acceptors shallower. A carrier spreads over the cell if its mean weight on the outer half of the atoms is over 60% of that on all. A charge that is only such a carrier isn't counted, and a method that doesn't hold a charge has no value for its levels. A defect that is positive at mid-gap acts as a donor, and one that is negative as an acceptor, while a neutral one may still be a deep trap. There two charges are given where a level lies within 0.1 eV, and a neutral defect's spread carrier counts as given up. The screening length is 2π times the in-plane polarisability. One-electron levels are Kohn–Sham eigenvalues above that method's valence band, aligned by the far atoms with no charge correction. They're among the ten bands on either side of the last filled one, less those that spread over the cell. Without spin or spin–orbit coupling each holds two electrons. HSE06's solid reservoirs have r²SCAN+rVV10's cells, which are scaled to its own minimum unless they hold layers, chains or molecules. In a limit that is rich in one of the host's elements, the monolayer sets the other's, and no further compound is considered. A method in which the monolayer is unstable against its elements has no such limits. Heights count from the bent sheet, and nearest atoms are in Å from the defect's middle, with z along the normal. Moments are Hirshfeld's. A small v is a vacancy.", "notes": ["Cu_ad(-1) is counted, in r²SCAN+rVV10 and the runs that start from it, with another shape. There: One Cu lies 1.39 Å beyond the sheet's outer plane of atoms, in line with a site of W along the normal, with 3 S at 2.28 Å and 1 W at 2.95 Å.", "At the charge +2, r²SCAN+rVV10 didn't hold a further hole at the defect.", "At the charge -2, r²SCAN+rVV10 didn't hold a further electron at the defect.", "In the screened hybrid the charge -1 is stable over less than 0.15 eV, which is within the method's error."], "host_values": {"lattice_constants_Å": {"HSE06": [3.159], "r²SCAN+rVV10": [3.17], "rev-vdW-DF2": [3.173]}, "bonds_in_HSE06_Å": {"W–S": [2.4]}, "band_gap_eV": {"HSE06": 2.36, "screened hybrid": 2.93, "r²SCAN+rVV10": 1.97, "rev-vdW-DF2": 1.86, "r²SCAN+rVV10 with spin–orbit coupling": 1.71, "G₀W₀ from r²SCAN, on HSE06's structure": 2.7}, "valence_band_from_the_vacuum_eV": {"HSE06": -6.11, "screened hybrid": -6.43, "r²SCAN+rVV10": -5.95, "rev-vdW-DF2": -5.93, "r²SCAN+rVV10 with spin–orbit coupling": -5.72}, "static_screening_length_in_r²SCAN+rVV10_Å": 37.7, "formation_energy_eV_per_formula_unit": {"HSE06": -2.74, "r²SCAN+rVV10": -2.55, "rev-vdW-DF2": -2.49}}, "formation_energy_when_neutral_eV": {"from fcc Cu": {"HSE06": 2.46, "r²SCAN+rVV10": 2.68, "rev-vdW-DF2": 2.47}}, "energy_released_as_the_free_neutral_atom_joins_the_sheet_eV": {"HSE06": 0.62, "r²SCAN+rVV10": 1.46, "rev-vdW-DF2": 1.13}, "charge_with_the_Fermi_level_at_mid_gap": {"HSE06": "+1", "screened hybrid": "+1", "r²SCAN+rVV10": "+1", "rev-vdW-DF2": "+1 or 0"}, "charges_stable_within_the_gap": {"HSE06": [1, 0], "screened hybrid": [1, 0, -1]}, "charge_transition_levels": [{"transition": "(+1/0)", "from_the_vacuum_eV": {"HSE06": -4.54, "screened hybrid": -4.65, "r²SCAN+rVV10": -4.72, "rev-vdW-DF2": -4.93, "r²SCAN+rVV10 with spin–orbit coupling": -4.74}, "above_the_valence_band_eV": {"HSE06": 1.57, "screened hybrid": 1.78, "r²SCAN+rVV10": 1.23, "rev-vdW-DF2": 1.0, "r²SCAN+rVV10 with spin–orbit coupling": 0.99}, "below_the_conduction_band_eV": {"HSE06": 0.79, "screened hybrid": 1.15, "r²SCAN+rVV10": 0.75, "rev-vdW-DF2": 0.87, "r²SCAN+rVV10 with spin–orbit coupling": 0.72}}, {"transition": "(0/-1)", "caution": "Some of these results are doubtful; see the notes after them.", "from_the_vacuum_eV": {"HSE06": -3.51, "screened hybrid": -3.51, "r²SCAN+rVV10": -3.6, "rev-vdW-DF2": -3.87, "r²SCAN+rVV10 with spin–orbit coupling": -3.64}, "above_the_valence_band_eV": {"HSE06": 2.6, "screened hybrid": 2.92, "r²SCAN+rVV10": 2.35, "rev-vdW-DF2": 2.05, "r²SCAN+rVV10 with spin–orbit coupling": 2.08}, "below_the_conduction_band_eV": {"HSE06": -0.24, "screened hybrid": 0.01, "r²SCAN+rVV10": -0.38, "rev-vdW-DF2": -0.19, "r²SCAN+rVV10 with spin–orbit coupling": -0.37}, "notes_on_the_results": {"caution": ["At the charge -1, r²SCAN+rVV10 has another shape or spin than HSE06, and rev-vdW-DF2 starts from that."]}}], "agreement_of_the_methods": "HSE06, r²SCAN+rVV10 and rev-vdW-DF2 agree on the sign of the formation energy from the elements, and span 0.22 eV, or 8% of the largest. HSE06, screened hybrid, r²SCAN+rVV10 and rev-vdW-DF2 agree on its charge at mid-gap, though a level lies close to there. From the vacuum, the 4 functionals' (+1/0) levels span 0.39 eV, or 17% of HSE06's gap. From the vacuum, the 4 functionals' (0/-1) levels span 0.36 eV, or 15% of HSE06's gap.", "states": [{"charge": 1, "method": "HSE06", "net_spin_μB": 0, "structure": "One Cu lies 1.27 Å beyond the sheet's outer plane of atoms, in line with a site of W along the normal, with 3 S at 2.27 Å and 1 W at 2.81 Å.", "Bader_charges_e": ["Cu +0.60"], "one_electron_levels_in_the_gap_eV": {"HSE06": ["2.11: empty, 36% on W, 33% on S, 30% on Cu"], "r²SCAN+rVV10 with spin–orbit coupling": ["1.42 (×2): empty"]}, "charge_correction_eV": 0.88, "nearest_atoms": ["Cu 0.00 0.00 2.86", "S 0.00 1.89 1.60", "S 1.64 -0.95 1.60", "S -1.64 -0.95 1.60", "W 0.00 0.00 0.04"]}, {"charge": 0, "method": "HSE06", "net_spin_μB": 1, "structure": "One Cu lies 1.45 Å beyond the sheet's outer plane of atoms, in line with a site of W along the normal, with 3 S at 2.34 Å and 1 W at 3.00 Å.", "largest_moments_μB": ["Cu 0.35", "W 0.15"], "Bader_charges_e": ["Cu +0.34"], "one_electron_levels_in_the_gap_eV": {"HSE06": ["1.85: up, filled, 34% on Cu, 34% on W, 32% on S"], "r²SCAN+rVV10 with spin–orbit coupling": ["1.37: filled"]}, "nearest_atoms": ["Cu 0.00 0.00 3.03", "S 1.60 -0.93 1.61", "S 0.00 1.85 1.61", "S -1.61 -0.93 1.61", "W 0.00 0.00 0.03"], "next_states_found": [{"higher_by_eV": {"HSE06": 0.06}, "net_spin_μB": 1, "structure": "One Cu lies 1.66 Å beyond the sheet's outer plane of atoms, in a hollow, with 3 S at 2.45 Å."}]}, {"charge": -1, "method": "HSE06", "net_spin_μB": 0, "structure": "One Cu lies 1.73 Å beyond the sheet's outer plane of atoms, in a hollow, with 3 S at 2.46 Å.", "Bader_charges_e": ["Cu +0.15"], "one_electron_levels_in_the_gap_eV": {"HSE06": ["1.97: filled, 36% on S, 36% on W, 28% on Cu"], "r²SCAN+rVV10 with spin–orbit coupling": ["1.57 (×2): filled"]}, "charge_correction_eV": 0.79, "nearest_atoms": ["Cu 0.00 0.00 3.32", "S -1.55 0.90 1.64", "S 0.00 -1.79 1.64", "S 1.56 0.90 1.64", "W -1.56 -0.90 0.05", "W 0.00 1.80 0.05", "W 1.57 -0.90 0.05"], "next_states_found": [{"higher_by_eV": {"HSE06": 0.08}, "net_spin_μB": 0, "structure": "One Cu lies 1.64 Å beyond the sheet's outer plane of atoms, in line with a site of W along the normal, with 3 S at 2.41 Å and 1 W at 3.20 Å."}]}], "lowest_neutral_shapes_of_the_search": [{"method": "r²SCAN+rVV10, roughly, in the small cell", "above_the_lowest_eV": 0.0, "net_spin_μB": 1, "structure": "One Cu lies 1.28 Å beyond the sheet's outer plane of atoms, in line with a site of W along the normal, with 3 S at 2.25 Å and 1 W at 2.84 Å."}, {"method": "r²SCAN+rVV10, roughly, in the small cell", "above_the_lowest_eV": 0.17, "net_spin_μB": 1, "structure": "One Cu lies 1.46 Å beyond the sheet's outer plane of atoms, in a hollow, with 3 S at 2.33 Å and 3 W at 3.53 Å."}], "run_times": ["r²SCAN+rVV10 single point in our DFT code (48 atoms): 13 s on 4 vCPUs (AMD EPYC).", "r²SCAN+rVV10 rough relaxations of the search, up to eight in turn, in our DFT code, 15 runs (49 atoms): 115 to 4,815 s each on 4 vCPUs (AMD EPYC, Intel Xeon).", "relaxations with a learned potential, and not DFT (49 atoms): 4 s on one shared H100.", "relaxations with the learned potential PET-MAD, and not DFT (49 atoms): 65 s on 16 vCPUs (Intel Xeon).", "r²SCAN+rVV10 single point in our DFT code, 5 runs (108 to 109 atoms): 21 to 116 s each on 16 vCPUs (AMD EPYC).", "r²SCAN+rVV10 relaxation in our DFT code, 11 runs (109 atoms): 49 to 646 s each on 16 vCPUs (AMD EPYC, Intel Xeon).", "HSE06 single point in our DFT code (108 atoms): 15 s on one H200.", "HSE06 relaxation in our DFT code, 9 runs (109 atoms): 118 to 539 s each on 16 vCPUs (AMD EPYC, Intel Xeon).", "HSE06 search for a lower electronic state in our DFT code, 3 runs (109 atoms): 30 to 43 s each on one H200.", "r²SCAN+rVV10 search for a lower electronic state in our DFT code, 4 runs (109 atoms): 217 to 426 s each on 16 vCPUs (AMD EPYC).", "screened hybrid single point in our DFT code (108 atoms): 20 s on one H200.", "screened hybrid single point with a search for a lower electronic state in our DFT code, 3 runs (109 atoms): 34 to 67 s each on one H200.", "rev-vdW-DF2 single point in our DFT code (108 atoms): 19 s on 16 vCPUs (AMD EPYC).", "rev-vdW-DF2 relaxation with a search for a lower electronic state in our DFT code, 3 runs (109 atoms): 67 to 175 s each on 16 vCPUs (AMD EPYC).", "r²SCAN+rVV10 spin–orbit single point in our DFT code (108 atoms): 9 s on one H200.", "r²SCAN+rVV10 spin–orbit single point with a search for a lower electronic state in our DFT code, 3 runs (109 atoms): 22 to 25 s each on one H200.", "HSE06 search for a lower electronic state in our DFT code, 2 runs (109 atoms): 42 to 56 s each on one H100."]}